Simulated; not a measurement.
{"formula": "Ta3SiC", "space_group": "Cmcm", "property": "relaxed structure and formation energy", "method": {"name": "r²SCAN", "program": "dft", "known_error": "On alloys and other crystals with few anions or none in our tests, it missed measured formation enthalpies by 0.05 eV per atom and volumes by 1.5% on average. Its competing phases and elements may have used one too. Put on one zero, their energies agreed within 0.13 meV per atom in nine of ten, but about one magnetic run in fifty ended in another state."}, "notes": ["A learned potential took the relaxation's first steps, and DFT finished it. No distortion of lower symmetry was looked for, except any that an order of spins or orbitals brings, so the crystal may be unstable against one.", "The values with spin–orbit coupling rest on a further run, with no atom moved. All the others leave it out.", "The hull is built from a list of measured and predicted phases of these elements, in the same method. Most of those were relaxed by a learned potential and then loosely by DFT, which in a few left the potential's cell as it was.", "In our tests the cohesive energies of 22 transition metals missed by 0.4 eV per atom on average, and a compound carries its elements' errors in proportion.", "The states at the Fermi level are averaged over about 0.1 eV.", "A label such as Ta1 counts that element's sites, in the structure's order.", "The formation energy is relative to bcc Ta, diamond Si and graphite.", "Our list of phases has no other structure of this formula, so none was compared."], "structure": {"cell": {"a": 3.315, "b": 10.414, "c": 8.204}, "sites": [["Ta", "4c", 0, 0.0568, 0.25], ["Ta", "8f", 0, 0.3631, 0.0547], ["Si", "4c", 0, 0.7444, 0.25], ["C", "4a", 0, 0, 0]], "relaxed_in": "r²SCAN", "before_relaxation": {"source": "a calculated one from the Open Quantum Materials Database", "space_group": "Cmcm", "cell": {"a": 3.325, "b": 10.47, "c": 8.259}, "sites": [["Ta", "4c", 0, 0.0561, 0.25], ["Ta", "8f", 0, 0.3638, 0.0545], ["Si", "4c", 0, 0.7444, 0.25], ["C", "4a", 0, 0, 0]]}}, "values": {"formation_energy_eV_per_atom": -0.678, "energy_above_hull_meV_per_atom": 12, "cohesive_energy_eV_per_atom": 7.91, "band_gap_eV": 0.0, "states_at_fermi_level_per_eV_per_atom": 0.4, "unenhanced_sommerfeld_coefficient_mJ_per_K2_per_mol_of_atoms": 0.95, "density_g_per_cm3": 13.67, "volume_Å3_per_atom": 14.16, "magnetic_order": "none", "formation_energy_with_spin_orbit_eV_per_atom": -0.685, "band_gap_with_spin_orbit_eV": 0.0, "states_at_fermi_level_with_spin_orbit_per_eV_per_atom": 0.42, "dimensions_of_bonding": 3, "is_polar": false, "nearest_neighbours_Å": {"Ta–C": 2.13, "Ta–Si": 2.56}, "neighbours": {"Ta1": "2 C at 2.13 Å (148° apart), 2 Si at 2.56 Å and 10 Ta (4 at 3.06, 4 at 3.11 and 2 at 3.31 Å) [1 more Si at 3.25 Å]", "Ta2": "2 C at 2.23 Å (96° apart), 3 Si (2 at 2.62 and 1 at 2.74 Å) and 10 Ta at 2.99 to 3.31 Å", "Si": "8 Ta (2 at 2.56, 4 at 2.62 and 2 at 2.74 Å)", "C": "6 Ta (2 at 2.13 and 4 at 2.23 Å) [CTa₆ octahedron, angles 84 to 96°]"}, "shortest_distances_of_other_pairs_Å": {"Si–Si": 3.31}, "lowest_mixture_of_other_formulas": [{"formula": "Ta5Si3", "space_group": "I4/mcm", "share_of_atoms": 0.533, "formation_energy_eV_per_atom": -0.669, "structure_is_from": "the Materials Project"}, {"formula": "Ta4C3", "space_group": "R-3m", "share_of_atoms": 0.467, "formation_energy_eV_per_atom": -0.715, "structure_is_from": "our own calculations"}], "energy_above_that_mixture_meV_per_atom": 12}, "notes_on_the_results": {"notes": ["The relaxed crystal is itself among the listed phases, one from OQMD.", "No lower state came from starting with parallel spins."]}, "run_times": {"relaxation_and_ground_state": ["The learned potential PET-MAD, first guess at the structure, which DFT may not use (10 atoms): 12 s on 4 vCPUs (Intel Xeon).", "r²SCAN single point, 5 runs (10 atoms): from 6 s (288 k-points, light settings) to 27 s (600 k-points) on 4 vCPUs, summing to 65 s.", "r²SCAN relaxation, 2 runs (10 atoms): 16 s (288 k-points, 6 steps) and 18 s (600 k-points, 4 steps) on 4 vCPUs.", "r²SCAN single point with band energies (10 atoms, 324 k-points, bands at 274 k-points): 16 s on 4 vCPUs (AMD EPYC 9R05).", "r²SCAN single point with density of states (10 atoms, 144 k-points, 1,152-point k-mesh for the density of states): 16 s on 4 vCPUs (Intel Xeon 6975P-C).", "r²SCAN+SOC single point with density of states (10 atoms, 144 k-points, 1,152-point k-mesh for the density of states): 46 s on 4 vCPUs (Intel Xeon 6975P-C).", "Together these used 13 vCPU-minutes."]}}